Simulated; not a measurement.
{"subject": "Diffusion of one Co adatom on Al(111) under 1.5% of biaxial tension", "series": ["Adatoms on Al(111) under 1.5% of biaxial tension, in which the adatom changes", "Co adatoms on Al(111), under strain, in which the biaxial strain changes"], "substrate": "The cell has Al₆₄ and one adatom, in 11.45 × 11.45 Å at 60°, and is 22.4 Å high. It was cut from the fcc crystal (a = 3.990 Å in r²SCAN+rVV10), with close-packed rows along x, and its lowest 32 atoms are held. The clean slab was relaxed in each semilocal method, also from one random shake, which found nothing lower by over 0.02 eV. No other reconstruction was tried, whatever the real face does.", "method": {"r²SCAN+rVV10": "Plane-wave PAW in the DFT code, with a cutoff of 510 eV (the middle of a smooth one), 3 × 3 k-points centred on Γ, Gaussian smearing of 0.15 eV extrapolated to zero, and a dipole correction. Spin is collinear, with a free moment. Each site and saddle is converged to 0.03 eV/Å on DFT's own forces, and each saddle's DFT curvature along its path is negative or nearly zero, unless a doubt says otherwise. Forces had an SCF tolerance of 1e-6 eV an atom, which is looser than the default. Each energy had the default, and the program's search for lower electronic states.", "PBEsol": "Converged in the same way at its own lattice constant (+0.6%), with a cutoff of 420 eV. r²SCAN+rVV10's points didn't give its barriers, so it had a search of its own, from those paths.", "RPBE": "Converged in the same way at its own lattice constant (+1.9%), with a cutoff of 420 eV. It had a search of its own, from r²SCAN+rVV10's paths. Its search took in a site that another search had found, and that proved lower in this method.", "search": "The learned potential PET-OMat-S v1.0.0, corrected to this case's 22 r²SCAN+rVV10 points, proposed the structures. From 6 unlike places it found 2 sites and traced 2 paths between sites. Exchange with the surface's atoms isn't covered. Every energy here is DFT's, but which sites a saddle joins, and the stability of each point in other directions, rest on that corrected potential.", "left_out": "The energies have no zero-point or thermal part, and no spin–orbit coupling. The cell is neutral, and the surface has no defects but those named."}, "known_errors": ["No measurement on a strained, capped, alloyed or partly covered metal was compared. Against 87 measured barriers on flat faces, mostly of metals, r²SCAN+rVV10's median error is 26% (0.08 eV), more often too high than too low, which misses our mark of 20%. Between cases that share an adatom or a substrate and differ by over 0.1 eV, it has the right order in 169 of 186 pairs, with a mean error of 47% of the mean difference. The measurements have errors too, and those of different laboratories sometimes differ severalfold. On the 67 that all three have, the median errors are 25% in r²SCAN+rVV10, 26% in PBEsol and 19% in RPBE.", "Against 26 measured adsorption energies of metal atoms, nearly all on metals, r²SCAN+rVV10's median error is 26% (0.53 eV; always guessing the measured median gives 15%), and it binds too strongly in 21. That misses our mark of 10%.", "A harder search from other starts, begun on another potential, was made for 24 random cases of this sort. It changed none of 31 barriers by over 0.03 eV, and 2 more had a value in only one of the searches. Rearranged structures are only met by chance, and it met one over 0.1 eV below the usual search's lowest in 1 of those cases. In one its lowest site was 1.6 eV (20%) higher.", "In 15 random cases on flat metals, two more layers with a finer k-mesh and more vacuum changed barriers by a mean of 0.01 eV (2% of their mean size) and at most 0.03 eV, and adsorption energies by a mean of 0.04 eV (1% or less of their mean size) and at most 0.14 eV. In 1 case the larger cell gave no barrier. In one more the two cells' lowest sites were unlike structures, 2.8 eV apart.", "In 11 random cases on flat metals, a wider cell changed barriers by a mean of 0.01 eV (3% of their mean size) and at most 0.07 eV, and adsorption energies by a mean of 0.04 eV (1% of their mean size) and at most 0.11 eV. In one more the two cells' lowest sites were unlike structures, 1.1 eV apart."], "meanings": "An adsorption energy is from the clean slab and the free atom, and is negative where the atom binds. A barrier for hopping is the highest saddle on the lowest route that was found from the adatom's lowest site to a copy of it, less that site's energy. A structure counts as rearranged, and not as a site, if an atom of the slab has left its place, or if the adatom lies over 2 Å below where it would touch the slab from above (by covalent radii). In an exchange the adatom takes a surface atom's place, and that atom becomes the adatom. Its barrier also counts from the lowest site.", "doubts": ["Some of these results are doubtful; see the notes after them."], "energies_eV": {"barrier for hopping, in the easiest direction": {"r²SCAN+rVV10": 0.152, "PBEsol": 0.484, "RPBE": 0.329}, "barrier for exchange with a surface atom": {"RPBE": 0.004}, "adsorption energy": {"r²SCAN+rVV10": -3.23, "PBEsol": -4.636, "RPBE": -3.373}, "adsorption energy in the rearranged structure": {"r²SCAN+rVV10": -4.869}}, "agreement_between_methods": ["The barrier for hopping spans 0.332 eV among these 3 methods, or 103% of their mean size.", "The adsorption energy spans 1.406 eV among these 3 methods, or 38% of their mean size.", "They agree on the sign of each energy that more than one of them gives."], "rates_per_second": {"about": "At 25, 100, 250 and 400 °C, for crossing one copy of that saddle from the site that its barrier counts from, by transition-state theory with no tunnelling or recrossing. The prefactors haven't been checked against measurements, and an error of 0.1 eV in a barrier changes a rate 49-fold at 25 °C and 5.6-fold at 400 °C.", "hopping, in the easiest direction": {"prefactor": "6.2e12, 7.8e12, 1.1e13, 1.4e13 (assumed to be kT/h, so these rates may be tenfold off or more)", "note": "The barrier is under 3 kT from 400 °C in r²SCAN+rVV10. The motion is then no longer by separate hops, and the rate is only a scale.", "r²SCAN+rVV10": "1.7e10, 6.9e10, 3.7e11, 1.0e12", "PBEsol": "4.1e4, 2.3e6, 2.4e8, 3.3e9", "RPBE": "1.7e7, 2.8e8, 7.4e9, 4.8e10", "fastest_over_slowest": "4.1e5, 3.0e4, 1.6e3, 3.1e2"}, "exchange with a surface atom": {"prefactor": "6.2e12, 7.8e12, 1.1e13, 1.4e13 (assumed to be kT/h, so these rates may be tenfold off or more)", "note": "The barrier is under 3 kT from 25 °C in RPBE. The motion is then no longer by separate hops, and the rate is only a scale.", "RPBE": "5.3e12, 6.9e12, 1.0e13, 1.3e13"}}, "routes_in_r²SCAN+rVV10": {"barrier for hopping, in the easiest direction": "Routes of this height span the whole plane. On the corrected potential one of them has 3 moves, of 0.7, 0.7 and 1.7 Å, and advances by (2.9, 0.0) Å."}, "sites_and_saddles_in_r²SCAN+rVV10": {"lowest site": {"place": "a bridge", "nearest_neighbours_A": "2 Al at 2.32, 1 Al at 2.52, 1 Al at 2.75", "height_over_the_clean_slab's_outermost_atom_A": 1.5, "most_displaced_atom_of_the_slab": "Al, by 0.30 Å", "adatom's_Bader_charge_e": -1.45, "adatom's_Hirshfeld_moment_muB": 1.83, "cell's_moment_muB": 1.98, "change_in_the_work_function_eV": -0.09, "atoms_around_the_adatom_A": "Co 0.00 0.00 0.00; Al 1.72 0.18 -1.54; Al -1.72 0.18 -1.54; Al 0.00 -2.14 -1.34; Al 0.00 2.42 -1.32; Al 0.00 -0.63 -3.74; Al -2.94 -2.35 -1.52; Al 2.94 -2.35 -1.52"}, "saddle of the hop": {"energy_over_the_lowest_site_eV": 0.152, "place": "an fcc hollow (above no atom of the second layer)", "nearest_neighbours_A": "1 Al at 2.40, 2 Al at 2.41", "height_over_the_clean_slab's_outermost_atom_A": 1.69, "most_displaced_atom_of_the_slab": "Al, by 0.13 Å", "adatom's_Bader_charge_e": -1.18, "adatom's_Hirshfeld_moment_muB": 1.97, "cell's_moment_muB": 2.02, "change_in_the_work_function_eV": -0.16, "adatom's_rough_share_of_the_motion_along_the_path": 0.48, "atoms_around_the_adatom_A": "Co 0.00 0.00 0.00; Al -0.01 1.72 -1.67; Al 1.49 -0.94 -1.64; Al -1.50 -0.94 -1.64; Al 2.83 1.58 -1.66; Al -2.85 1.58 -1.66; Al -0.01 -3.38 -1.68"}, "other site 1": {"energy_over_the_lowest_site_eV": 0.021, "place": "an hcp hollow (above an atom of the second layer)", "nearest_neighbours_A": "3 Al at 2.38", "height_over_the_clean_slab's_outermost_atom_A": 1.62, "most_displaced_atom_of_the_slab": "Al, by 0.11 Å", "adatom's_Bader_charge_e": -1.28, "adatom's_Hirshfeld_moment_muB": 1.95, "cell's_moment_muB": 2.06, "change_in_the_work_function_eV": -0.14, "atoms_around_the_adatom_A": "Co 0.00 0.00 0.00; Al 1.53 0.88 -1.60; Al -1.53 0.88 -1.60; Al 0.00 -1.77 -1.60; Al 0.00 3.30 -1.59; Al 2.86 -1.66 -1.59; Al -2.86 -1.66 -1.59; Al 0.00 0.00 -3.86"}, "rearranged structure": {"energy_over_the_lowest_site_eV": -1.639, "place": "beneath the surface", "nearest_neighbours_A": "1 Al at 2.32, 4 Al at 2.35, 1 Al at 2.61, 1 Al at 2.62, 1 Al at 2.63", "height_over_the_clean_slab's_outermost_atom_A": -0.54, "most_displaced_atom_of_the_slab": "Al, by 1.37 Å, with its neighbours 1 Co at 2.32, 2 Al at 2.61 Å", "adatom's_Bader_charge_e": -3.95, "adatom's_Hirshfeld_moment_muB": 0.0, "change_in_the_work_function_eV": -0.02, "atoms_around_the_adatom_A": "Co 0.00 0.00 0.00; Al 1.44 -0.83 1.62; Al 0.70 1.30 -1.83; Al -0.77 -1.25 -1.83; Al -2.26 -0.38 0.55; Al -0.80 2.14 0.55; Al 1.96 -1.13 -1.31; Al -0.46 -2.53 0.51; Al 1.97 1.66 0.51; Al -2.12 1.23 -1.72; Al 2.37 -3.09 0.72; Al 3.86 -0.51 0.71; Al -0.72 0.42 -3.98; Al 3.59 1.19 -1.73; Al 0.76 -3.70 -1.73"}}, "in_the_other_searches": {"PBEsol": {"lowest site": {"nearest_neighbours_A": "1 Al at 2.19, 2 Al at 2.24, 1 Al at 2.38, 2 Al at 2.62", "size_of_the_adatom's_moment_muB": 0.0}, "saddle of the easiest hop": {"place": "an fcc hollow (above no atom of the second layer)", "nearest_neighbours_A": "2 Al at 2.25, 1 Al at 2.27", "size_of_the_adatom's_moment_muB": 0.0}}, "RPBE": {"lowest site": {"nearest_neighbours_A": "1 Al at 2.23, 1 Al at 2.28, 1 Al at 2.29, 1 Al at 2.44", "size_of_the_adatom's_moment_muB": 0.0}, "saddle of the easiest hop": {"place": "an fcc hollow (above no atom of the second layer)", "nearest_neighbours_A": "2 Al at 2.29, 1 Al at 2.33", "size_of_the_adatom's_moment_muB": 0.64}}}, "clean_surface": {"work_function_eV": {"r²SCAN+rVV10": 4.07, "PBEsol": 4.03, "RPBE": 3.89}}, "free_atom": {"moment_muB": {"r²SCAN+rVV10": 3.0, "PBEsol": 3.0, "RPBE": 3.0}}, "notes_on_the_results": {"doubts": ["RPBE converged on a lower saddle than the one given, which the search's last paths don't include, so it may have missed a lower route.", "The search met a structure in which the atom has gone beneath the surface, or displaced or reacted with its atoms, and which is 1.64 eV lower in r²SCAN+rVV10, 1.56 eV lower in PBEsol and 1.38 eV lower in RPBE. So any barriers are those of a metastable adatom, and the barrier to that structure, which wasn't calculated, may be lower.", "The methods give the adatom unlike spins at its lowest site, with 1.8 μB in r²SCAN+rVV10, 0.0 μB in PBEsol and 0.0 μB in RPBE."]}, "run_times": ["r²SCAN+rVV10 relaxation of a bulk metal in the DFT code (1 atoms): 7 s on 8 vCPUs (AMD EPYC).", "r²SCAN+rVV10 relaxation of a clean slab (64 atoms): 76 s on 16 vCPUs (AMD EPYC).", "search for sites and paths on the learned potential PET-OMat-S v1.0.0 (65 atoms): 218 s on 8 vCPUs (AMD EPYC).", "r²SCAN+rVV10 single points that steer the search in the DFT code, 4 runs (65 atoms): 13 to 19 s each on one H100.", "search for sites and paths on the learned potential PET-OMat-S v1.0.0, corrected to the DFT points so far, 14 runs (65 atoms): 87 to 306 s each on 8 vCPUs (AMD EPYC, Intel Xeon).", "r²SCAN+rVV10 points that settle a minimum, and its search for lower states, in the DFT code, 4 runs (65 atoms): 24 to 41 s each on one H100.", "r²SCAN+rVV10 points that settle a saddle, and its search for lower states, in the DFT code, 2 runs (65 atoms): 32 to 69 s each on one H100.", "r²SCAN+rVV10 single point of a clean slab, with the search for lower states, in the DFT code (64 atoms): 18 s on one H100.", "r²SCAN+rVV10 states of a free atom in the DFT code (1 atoms): 152 s on 8 vCPUs (AMD EPYC).", "PBEsol relaxation of a bulk metal in the DFT code (1 atoms): 5 s on 8 vCPUs (AMD EPYC).", "PBEsol relaxation of a clean slab, 2 runs (64 atoms): 25 to 54 s each on 16 vCPUs (AMD EPYC, Intel Xeon).", "PBEsol single point of a clean slab, with the search for lower states, in the DFT code (64 atoms): 54 s on 16 vCPUs (AMD EPYC).", "PBEsol states of a free atom in the DFT code (1 atoms): 26 s on 8 vCPUs (AMD EPYC).", "PBEsol points that settle a minimum, and its search for lower states, in the DFT code, 3 runs (65 atoms): 22 to 49 s each on one H100.", "PBEsol points that settle a saddle, and its search for lower states, in the DFT code, 2 runs (65 atoms): 29 to 50 s each on one H100.", "PBEsol single points that steer the search in the DFT code (65 atoms): 11 s on one H100.", "RPBE relaxation of a bulk metal in the DFT code (1 atoms): 6 s on 8 vCPUs (AMD EPYC).", "RPBE relaxation of a clean slab, 2 runs (64 atoms): 21 to 111 s each on 16 vCPUs (Intel Xeon).", "RPBE single point of a clean slab, with the search for lower states, in the DFT code (64 atoms): 103 s on 16 vCPUs (Intel Xeon).", "RPBE states of a free atom in the DFT code (1 atoms): 30 s on 8 vCPUs (AMD EPYC).", "RPBE points that settle a minimum, and its search for lower states, in the DFT code, 5 runs (65 atoms): 19 to 32 s each on one H100.", "RPBE points that settle a saddle, and its search for lower states, in the DFT code, 4 runs (65 atoms): 23 to 51 s each on one H100.", "RPBE single points that steer the search in the DFT code, 3 runs (65 atoms): 9 s each on one H100."]}